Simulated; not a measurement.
{"material": "β-AlIn₀.₂₅Ga₀.₇₅O₃/β-Al₀.₂₅In₀.₂₅Ga₁.₅O₃ on β-Ga₂O₃(−201)", "family": "junctions of β-Ga₂O₃'s alloys", "design": {"substrate": "beta-Ga2O3", "face": "-201", "first": "beta-AlIn0.25Ga0.75O3", "second": "beta-Al0.25In0.25Ga1.5O3"}, "junction": "β-AlIn₀.₂₅Ga₀.₇₅O₃/β-Al₀.₂₅In₀.₂₅Ga₁.₅O₃ on β-Ga₂O₃(−201)", "structure": "β-gallia", "substrate": "β-Ga₂O₃", "face": "(−201)", "method": {"program": "dft", "version": "0.2.0 for most permittivities and relaxations of superlattices", "settings": "PAW at 520 eV. Each layer is relaxed in r²SCAN as a strained bulk crystal. Its band edges are those of a dielectric-dependent hybrid, which is PBE0 with its share of exact exchange set once to the inverse of the layer's electronic permittivity in r²SCAN. r²SCAN adds the shifts from a finer k-mesh and from spin–orbit coupling. The potentials at the atoms of an r²SCAN superlattice line up the two layers, whose middles are held while the interfaces relax, and the barriers are the mean of its two interfaces'."}, "check_against_measurements": {"summary": "The barrier for electrons was compared with 10 measured junctions of β-(Al,Ga)₂O₃ on β-Ga₂O₃ (Bhuiyan et al., 2020, 2021 and 2023; Wakabayashi et al., 2018), each a valence offset from photoemission plus measured gaps, with up to 52% Al, which was rounded to eighths. Its mean error was 0.07 eV in a value and 0.12 eV in a change between two junctions, but nine of the ten come from one laboratory and are uncertain by 0.15 to 0.2 eV, and four are on (100), which isn't offered here since its calculated value depends by up to 0.2 eV on where the alloy's cell is cut. The barrier for holes, on which the type of alignment rests, failed its check, and the face's effect, alloys with In or more Al, other substrates and the gaps are unchecked.", "properties": {"barrier for electrons": {"bar": "met", "least_change_taken_as_resolved": "0.2 eV"}}, "failed": {"barrier for holes": "an error in a change of 0.133 eV, against a bar of 0.06 and 0.125 for predicting no change"}}, "warnings": "An alloy is one small ordered cell, the interfaces are undoped, and the atoms don't vibrate. Whether a layer could be grown, or would relax its strain, separate or take another structure, is untested.", "definitions": "The barrier for electrons is the second layer's conduction edge less the first's, and that for holes is the first's valence edge less the second's. Of the four methods, the last is the result, and the only one that the check against measurements speaks of. The substrate only sets the lattice in the plane. Strain is positive under tension, against a lattice that in an alloy is interpolated linearly between calculated ones.", "barriers_from_the_first_layer_into_the_second_eV": {"r²SCAN": {"electrons": -0.459, "holes": -0.002}, "HSE06": {"electrons": -0.417, "holes": -0.028}, "dielectric-dependent hybrid": {"electrons": -0.502, "holes": -0.194}, "that hybrid with spin–orbit coupling": {"electrons": -0.502, "holes": -0.193}}, "calculated_alignment": "straddling (type I)", "layers": [{"material": "β-AlIn₀.₂₅Ga₀.₇₅O₃", "is_an_ordered_model_of_an_alloy": true, "strains_along_the_cell_vectors_in_the_plane_percent": [0.11, 0.6], "principal_strains_in_the_plane_percent": [0.11, 0.6], "strain_along_the_growth_percent": -0.18, "mean_bonds_A": {"In–O": 2.132, "Al–O": 1.955, "Al–O in tetrahedra": 1.797, "Ga–O in tetrahedra": 1.841}, "electronic_permittivity_r2scan": 3.4, "share_of_exact_exchange": 0.294, "orbitals_of_the_edges_r2scan": {"valence": {"O 2p": 0.98, "Al 3p": 0.007}, "conduction": {"O 2s": 0.286, "O 2p": 0.09, "In 5s": 0.165, "Al 3s": 0.14, "Al 3p": 0.008, "Ga 4s": 0.296, "Ga 4p": 0.011}}, "gap_eV": {"r²SCAN": 3.452, "HSE06": 4.558, "dielectric-dependent hybrid": 5.746, "that hybrid with spin–orbit coupling": 5.746}, "structure_before_relaxing_A": {"symbols": ["O", "O", "O", "O", "O", "O", "O", "O", "O", "O", "O", "O", "In", "Al", "Al", "Al", "Al", "Ga", "Ga", "Ga"], "cell": [[14.736743, 0.0, 0.0], [0.0, 3.039, 0.0], [3.399113, 0.0, 4.64372]], "positions": [[3.287064, 0.0, 1.007687], [10.655436, 1.5195, 1.007687], [13.052986, 0.0, 1.021618], [5.684614, 1.5195, 1.021618], [8.21019, 0.0, 1.230586], [15.578561, 1.5195, 1.230586], [9.925667, 0.0, 3.413134], [2.557295, 1.5195, 3.413134], [5.082871, 0.0, 3.622101], [12.451243, 1.5195, 3.622101], [14.848792, 0.0, 3.636033], [7.480421, 1.5195, 3.636033], [5.030887, 0.0, 0.027862], [12.399259, 1.5195, 0.027862], [13.104969, 0.0, 4.615858], [5.736597, 1.5195, 4.615858], [14.719095, 0.0, 1.787832], [7.350723, 1.5195, 1.787832], [3.416761, 0.0, 2.855888], [10.785133, 1.5195, 2.855888]]}, "structure_after_relaxing_A": {"symbols": ["O", "O", "O", "O", "O", "O", "O", "O", "O", "O", "O", "O", "In", "Al", "Al", "Al", "Al", "Ga", "Ga", "Ga"], "cell": [[14.736743, 0.0, 0.0], [0.0, 3.039, 0.0], [3.457972, 0.0, 4.645334]], "positions": [[3.086415, -0.0, 1.039402], [10.767734, 1.5195, 0.932976], [13.088442, -0.0, 0.976015], [5.774013, 1.5195, 1.174379], [8.386043, 0.0, 1.196923], [15.463476, 1.5195, 1.257423], [10.16043, 0.0, 3.339848], [2.503892, 1.5195, 3.447463], [4.974859, -0.0, 3.753018], [12.619109, 1.5195, 3.677327], [14.897972, -0.0, 3.597919], [7.332486, 1.5195, 3.600368], [5.01572, -0.0, -0.014876], [12.409303, 1.5195, -0.00709], [13.279413, 0.0, 4.608712], [5.621607, 1.5195, 4.675388], [14.690687, -0.0, 1.784245], [7.488544, 1.5195, 1.744209], [3.359591, -0.0, 2.887664], [11.027418, 1.5195, 2.782024]]}}, {"material": "β-Al₀.₂₅In₀.₂₅Ga₁.₅O₃", "is_an_ordered_model_of_an_alloy": true, "strains_along_the_cell_vectors_in_the_plane_percent": [-1.28, -1.01], "principal_strains_in_the_plane_percent": [-1.28, -1.01], "strain_along_the_growth_percent": 1.0, "mean_bonds_A": {"In–O": 2.131, "Al–O": 1.944, "Ga–O": 2.0, "Ga–O in tetrahedra": 1.842}, "electronic_permittivity_r2scan": 3.69, "share_of_exact_exchange": 0.271, "orbitals_of_the_edges_r2scan": {"valence": {"O 2p": 0.982, "Ga 4p": 0.007, "Ga 3d": 0.006}, "conduction": {"O 2s": 0.305, "O 2p": 0.037, "In 5s": 0.121, "Al 3s": 0.037, "Ga 4s": 0.483, "Ga 4p": 0.015}}, "gap_eV": {"r²SCAN": 2.991, "HSE06": 4.112, "dielectric-dependent hybrid": 5.05, "that hybrid with spin–orbit coupling": 5.051}, "structure_before_relaxing_A": {"symbols": ["O", "O", "O", "O", "O", "O", "O", "O", "O", "O", "O", "O", "In", "Al", "Ga", "Ga", "Ga", "Ga", "Ga", "Ga"], "cell": [[14.736743, 0.0, 0.0], [0.0, 3.039, 0.0], [3.472032, 0.0, 4.743483]], "positions": [[3.302887, 0.0, 1.029336], [10.671259, 1.5195, 1.029336], [13.069028, 0.0, 1.043566], [5.700656, 1.5195, 1.043566], [8.229513, 0.0, 1.257023], [15.597885, 1.5195, 1.257023], [9.979262, 0.0, 3.48646], [2.61089, 1.5195, 3.48646], [5.139747, 0.0, 3.699917], [12.508119, 1.5195, 3.699917], [14.905888, 0.0, 3.714148], [7.537516, 1.5195, 3.714148], [5.031325, 0.0, 0.028461], [12.399697, 1.5195, 0.028461], [13.17745, 0.0, 4.715023], [5.809078, 1.5195, 4.715023], [14.747169, 0.0, 1.826241], [7.378797, 1.5195, 1.826241], [3.461606, 0.0, 2.917242], [10.829978, 1.5195, 2.917242]]}, "structure_after_relaxing_A": {"symbols": ["O", "O", "O", "O", "O", "O", "O", "O", "O", "O", "O", "O", "In", "Al", "Ga", "Ga", "Ga", "Ga", "Ga", "Ga"], "cell": [[14.736743, 0.0, 0.0], [0.0, 3.039, 0.0], [3.438951, 0.0, 4.758218]], "positions": [[3.142966, 0.0, 1.082797], [10.761556, 1.5195, 0.967357], [13.022119, 0.0, 0.982938], [5.770887, 1.5195, 1.218774], [8.31709, 0.0, 1.245027], [15.487959, 1.5195, 1.294077], [10.131412, 0.0, 3.400973], [2.50077, 1.5195, 3.550565], [4.975106, 0.0, 3.77176], [12.589579, 1.5195, 3.683745], [14.933724, 0.0, 3.734277], [7.403017, 1.5195, 3.688176], [5.056869, 0.0, 0.00844], [12.40517, 1.5195, -0.012486], [13.216237, 0.0, 4.727963], [5.628501, 1.5195, 4.768727], [14.64054, 0.0, 1.871549], [7.462175, 1.5195, 1.839308], [3.332753, 0.0, 2.942652], [10.978513, 1.5195, 2.815558]]}}], "superlattice": {"thicknesses_A": {"β-Al₀.₂₅In₀.₂₅Ga₁.₅O₃": 14.3, "β-AlIn₀.₂₅Ga₀.₇₅O₃": 13.9}, "atoms_held": [1, 4, 7, 10, 13, 16, 19, 22, 25, 28, 31, 34, 37, 40, 43, 46, 49, 52, 55, 58, 61, 64, 67, 70, 73, 76, 79, 82, 85, 88, 91, 94, 97, 100, 103, 106, 109, 112, 115, 118], "structure_before_relaxing_A": {"symbols": ["O", "O", "O", "O", "O", "O", "O", "O", "O", "O", "O", "O", "O", "O", "O", "O", "O", "O", "O", "O", "O", "O", "O", "O", "O", "O", "O", "O", "O", "O", "O", "O", "O", "O", "O", "O", "In", "In", "In", "Al", "Al", "Al", "Ga", "Ga", "Ga", "Ga", "Ga", "Ga", "Ga", "Ga", "Ga", "Ga", "Ga", "Ga", "Ga", "Ga", "Ga", "Ga", "Ga", "Ga", "O", "O", "O", "O", "O", "O", "O", "O", "O", "O", "O", "O", "O", "O", "O", "O", "O", "O", "O", "O", "O", "O", "O", "O", "O", "O", "O", "O", "O", "O", "O", "O", "O", "O", "O", "O", "In", "In", "In", "Al", "Al", "Al", "Al", "Al", "Al", "Al", "Al", "Al", "Al", "Al", "Al", "Ga", "Ga", "Ga", "Ga", "Ga", "Ga", "Ga", "Ga", "Ga"], "cell": [[14.736743, 0.0, 0.0], [0.0, 3.039, 0.0], [5.954026, 0.0, 28.210656]], "positions": [[3.142966, 0.0, 1.082797], [6.581917, 0.0, 5.841015], [10.020868, 0.0, 10.599233], [10.761556, 1.5195, 0.967357], [14.200507, 1.5195, 5.725575], [2.902715, 1.5195, 10.483793], [13.022119, 0.0, 0.982938], [1.724327, 0.0, 5.741156], [5.163278, 0.0, 10.499374], [5.770887, 1.5195, 1.218774], [9.209838, 1.5195, 5.976992], [12.648789, 1.5195, 10.73521], [8.31709, 0.0, 1.245027], [11.756041, 0.0, 6.003245], [15.194992, 0.0, 10.761463], [0.751216, 1.5195, 1.294077], [4.190167, 1.5195, 6.052295], [7.629118, 1.5195, 10.810513], [10.131412, 0.0, 3.400973], [13.570363, 0.0, 8.159191], [17.009314, 0.0, 12.917409], [2.50077, 1.5195, 3.550565], [5.939721, 1.5195, 8.308783], [9.378672, 1.5195, 13.067001], [4.975106, 0.0, 3.77176], [8.414057, 0.0, 8.529978], [11.853008, 0.0, 13.288196], [12.589579, 1.5195, 3.683745], [16.02853, 1.5195, 8.441963], [4.730738, 1.5195, 13.200181], [14.933724, 0.0, 3.734277], [3.635932, 0.0, 8.492495], [7.074883, 0.0, 13.250713], [7.403017, 1.5195, 3.688176], [10.841968, 1.5195, 8.446394], [14.280919, 1.5195, 13.204612], [5.056869, 0.0, 0.00844], [8.49582, 0.0, 4.766658], [11.934771, 0.0, 9.524876], [18.359196, 1.5195, 28.19817], [1.107378, 1.5195, 4.745732], [4.546329, 1.5195, 9.50395], [13.216237, 0.0, 4.727963], [16.655188, 0.0, 9.486181], [5.357396, 0.0, 14.244399], [5.628501, 1.5195, 4.768727], [9.067452, 1.5195, 9.526945], [12.506403, 1.5195, 14.285163], [14.64054, 0.0, 1.871549], [3.342748, 0.0, 6.629767], [6.781699, 0.0, 11.387985], [7.462175, 1.5195, 1.839308], [10.901126, 1.5195, 6.597526], [14.340077, 1.5195, 11.355744], [3.332753, 0.0, 2.942652], [6.771704, 0.0, 7.70087], [10.210655, 0.0, 12.459088], [10.978513, 1.5195, 2.815558], [14.417464, 1.5195, 7.573776], [3.119672, 1.5195, 12.331994], [13.403268, 0.0, 15.314056], [16.86124, 0.0, 19.95939], [5.582469, 0.0, 24.604724], [6.347844, 1.5195, 15.20763], [9.805816, 1.5195, 19.852964], [13.263788, 1.5195, 24.498298], [8.668552, 0.0, 15.250669], [12.126524, 0.0, 19.896003], [15.584496, 0.0, 24.541337], [16.090866, 1.5195, 15.449033], [4.812095, 1.5195, 20.094367], [8.270067, 1.5195, 24.739701], [3.966153, 0.0, 15.471577], [7.424125, 0.0, 20.116911], [10.882097, 0.0, 24.762245], [11.043586, 1.5195, 15.532077], [14.501558, 1.5195, 20.177411], [17.95953, 1.5195, 24.822745], [5.74054, 0.0, 17.614502], [9.198512, 0.0, 22.259836], [12.656484, 0.0, 26.90517], [12.820745, 1.5195, 17.722117], [16.278717, 1.5195, 22.367451], [19.736689, 1.5195, 27.012785], [15.291712, 0.0, 18.027672], [18.749684, 0.0, 22.673006], [7.470913, 0.0, 27.31834], [8.199219, 1.5195, 17.951981], [11.657191, 1.5195, 22.597315], [15.115163, 1.5195, 27.242649], [10.478082, 0.0, 17.872573], [13.936054, 0.0, 22.517907], [17.394026, 0.0, 27.163241], [17.649339, 1.5195, 17.875022], [6.370568, 1.5195, 22.520356], [9.82854, 1.5195, 27.16569], [15.332573, 0.0, 14.259778], [4.053802, 0.0, 18.905112], [7.511774, 0.0, 23.550446], [7.989413, 1.5195, 14.267564], [11.447385, 1.5195, 18.912898], [14.905357, 1.5195, 23.558232], [8.859523, 0.0, 18.883366], [12.317495, 0.0, 23.5287], [15.775467, 0.0, 28.174034], [15.93846, 1.5195, 18.950042], [19.396432, 1.5195, 23.595376], [2.163635, 1.5195, 0.030054], [10.270797, 0.0, 16.058899], [13.728769, 0.0, 20.704233], [17.186741, 0.0, 25.349567], [17.805397, 1.5195, 16.018863], [6.526626, 1.5195, 20.664197], [9.984598, 1.5195, 25.309531], [13.676444, 0.0, 17.162318], [17.134416, 0.0, 21.807652], [5.855645, 0.0, 26.452986], [6.607528, 1.5195, 17.056678], [10.0655, 1.5195, 21.702012], [13.523472, 1.5195, 26.347346]]}, "structure_after_relaxing_A": {"symbols": ["O", "O", "O", "O", "O", "O", "O", "O", "O", "O", "O", "O", "O", "O", "O", "O", "O", "O", "O", "O", "O", "O", "O", "O", "O", "O", "O", "O", "O", "O", "O", "O", "O", "O", "O", "O", "In", "In", "In", "Al", "Al", "Al", "Ga", "Ga", "Ga", "Ga", "Ga", "Ga", "Ga", "Ga", "Ga", "Ga", "Ga", "Ga", "Ga", "Ga", "Ga", "Ga", "Ga", "Ga", "O", "O", "O", "O", "O", "O", "O", "O", "O", "O", "O", "O", "O", "O", "O", "O", "O", "O", "O", "O", "O", "O", "O", "O", "O", "O", "O", "O", "O", "O", "O", "O", "O", "O", "O", "O", "In", "In", "In", "Al", "Al", "Al", "Al", "Al", "Al", "Al", "Al", "Al", "Al", "Al", "Al", "Ga", "Ga", "Ga", "Ga", "Ga", "Ga", "Ga", "Ga", "Ga"], "cell": [[14.736743, 0.0, 0.0], [0.0, 3.039, 0.0], [5.954026, 0.0, 28.210656]], "positions": [[3.102931, -0.0, 1.084098], [6.581917, 0.0, 5.841015], [10.018407, -0.0, 10.585869], [10.731905, 1.5195, 0.947747], [14.200507, 1.5195, 5.725575], [2.903474, 1.5195, 10.479162], [13.010376, -0.0, 0.986986], [1.724327, 0.0, 5.741156], [5.161531, -0.0, 10.502467], [5.801846, 1.5195, 1.22692], [9.209838, 1.5195, 5.976992], [12.636422, 1.5195, 10.726722], [8.38221, 0.0, 1.222662], [11.756041, 0.0, 6.003245], [15.193679, -0.0, 10.751853], [0.784556, 1.5195, 1.26445], [4.190167, 1.5195, 6.052295], [7.626948, 1.5195, 10.803165], [10.13756, 0.0, 3.399167], [13.570363, 0.0, 8.159191], [17.028229, 0.0, 12.906042], [2.4986, 1.5195, 3.553933], [5.939721, 1.5195, 8.308783], [9.382098, 1.5195, 13.040345], [4.969484, -0.0, 3.769326], [8.414057, 0.0, 8.529978], [11.836462, -0.0, 13.282521], [12.584579, 1.5195, 3.680955], [16.02853, 1.5195, 8.441963], [4.751305, 1.5195, 13.194227], [14.932889, -0.0, 3.719175], [3.635932, 0.0, 8.492495], [7.098242, 0.0, 13.245122], [7.414389, 1.5195, 3.672013], [10.841968, 1.5195, 8.446394], [14.263013, 1.5195, 13.169776], [5.034741, -0.0, 0.046548], [8.49582, 0.0, 4.766658], [11.930772, -0.0, 9.513085], [18.326018, 1.5195, 28.203876], [1.107378, 1.5195, 4.745732], [4.54674, 1.5195, 9.500485], [13.21365, -0.0, 4.717169], [16.655188, 0.0, 9.486181], [5.389772, 0.0, 14.233534], [5.629877, 1.5195, 4.760411], [9.067452, 1.5195, 9.526945], [12.479039, 1.5195, 14.280075], [14.658769, 0.0, 1.845548], [3.342748, 0.0, 6.629767], [6.78482, 0.0, 11.38643], [7.512628, 1.5195, 1.8145], [10.901126, 1.5195, 6.597526], [14.331157, 1.5195, 11.327246], [3.324134, -0.0, 2.943312], [6.771704, 0.0, 7.70087], [10.206383, -0.0, 12.437539], [10.977085, 1.5195, 2.801725], [14.417464, 1.5195, 7.573776], [3.14198, 1.5195, 12.322304], [13.444456, 0.0, 15.310956], [16.86124, 0.0, 19.95939], [5.585373, 0.0, 24.618575], [6.379135, 1.5195, 15.22697], [9.805816, 1.5195, 19.852964], [13.263027, 1.5195, 24.502717], [8.677279, 0.0, 15.249278], [12.126524, 0.0, 19.896003], [15.585897, 0.0, 24.538674], [16.060065, 1.5195, 15.441823], [4.812095, 1.5195, 20.094367], [8.281116, 1.5195, 24.750286], [3.901546, -0.0, 15.491856], [7.424125, 0.0, 20.116911], [10.881711, -0.0, 24.76941], [11.006629, 1.5195, 15.561708], [14.501558, 1.5195, 20.177411], [17.960805, 1.5195, 24.830141], [5.734293, -0.0, 17.614904], [9.198512, 0.0, 22.259836], [12.637388, -0.0, 26.915822], [12.821512, 1.5195, 17.716683], [16.278717, 1.5195, 22.367451], [19.736146, 1.5195, 27.043257], [15.294971, 0.0, 18.031572], [18.749684, 0.0, 22.673006], [7.489775, 0.0, 27.325505], [8.203963, 1.5195, 17.955259], [11.657191, 1.5195, 22.597315], [15.094389, 1.5195, 27.249755], [10.478554, 0.0, 17.887621], [13.936054, 0.0, 22.517907], [17.372918, -0.0, 27.169476], [17.637812, 1.5195, 17.890673], [6.370568, 1.5195, 22.520356], [9.847639, 1.5195, 27.200343], [15.355356, 0.0, 14.221937], [4.053802, 0.0, 18.905112], [7.516152, 0.0, 23.562944], [8.02316, 1.5195, 14.262957], [11.447385, 1.5195, 18.912898], [14.904859, 1.5195, 23.56177], [8.86271, 0.0, 18.894684], [12.317495, 0.0, 23.5287], [15.745177, -0.0, 28.185955], [15.937144, 1.5195, 18.958606], [19.396432, 1.5195, 23.595376], [2.190311, 1.5195, 0.036692], [10.251908, -0.0, 16.083611], [13.728769, 0.0, 20.704233], [17.182884, -0.0, 25.351909], [17.755706, 1.5195, 16.042106], [6.526626, 1.5195, 20.664197], [9.993576, 1.5195, 25.338096], [13.684054, 0.0, 17.161433], [17.134416, 0.0, 21.807652], [5.861091, 0.0, 26.475424], [6.609528, 1.5195, 17.069966], [10.0655, 1.5195, 21.702012], [13.501777, 1.5195, 26.357089]]}}, "run_times": ["r²SCAN relaxation of a strained layer in the DFT code, 2 runs (20 atoms): 40 to 108 s each on 16 vCPUs (AMD EPYC, Intel Xeon).", "r²SCAN bands and permittivity of a strained layer in the DFT code, 2 runs (20 atoms): 39 to 97 s each on 16 vCPUs (AMD EPYC, Intel Xeon).", "r²SCAN, HSE06, dielectric-dependent hybrid and spin–orbit levels of a strained layer in the DFT code, 2 runs (20 atoms): 39 to 80 s each on 16 vCPUs (AMD EPYC, Intel Xeon).", "r²SCAN relaxation of the superlattice (120 atoms): 62 s on 16 vCPUs (AMD EPYC)."]}